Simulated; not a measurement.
{"formula": "RbBe2RhF8", "space_group": "R-3m", "property": "effective masses", "method": {"name": "r²SCAN without spin–orbit coupling or phonons, as the bare bands' conductivity masses, averaged over each edge's carriers at 300 K", "program": "The DFT code and BoltzTraP2 26.3.1"}, "notes": ["A carrier's mass is the harmonic mean over directions.", "The distance to the next band is the least at one k-point, among the states within 0.1 eV of the edge.", "Values are capped at 50 mₑ. A heavier mass is only rough, and the interpolation's noise can make it far too light.", "Coordinates of k are in the reciprocal axes of the conventional cell.", "The remaining notes are on the crystal's structure and ground state.", "In our tests on compounds of Rh, Ir, Pd, Pt or Au with oxygen or a halogen, the gap in r²SCAN was typically 30 to 50% narrower than HSE06's, which may itself be too wide."], "caution": "Some of these results are doubtful; see the notes after them.", "structure": {"cell": {"a": 5.208, "c": 23.278}, "sites": [["Rb", "3a", 0, 0, 0], ["Be", "6c", 0, 0, 0.2427], ["Rh", "3b", 0, 0, 0.5], ["F", "6c", 0, 0, 0.306], ["F", "18h", 0.1627, 0.8373, 0.2193]], "relaxed_in": "r²SCAN", "starting_structure": "a calculated one from the Alexandria database"}, "values": {"electron_mass_mₑ": 17, "electron_masses_by_direction_mₑ": {"in the ab plane": 11, "along c": "over 50"}, "electron_density_of_states_mass_mₑ": 22, "effective_density_of_conduction_states_at_300_K_per_cm3": 2.7e+21, "conduction_bottom_at": "zone-boundary point k = (0.5, 0, 0.5)", "distance_to_the_next_conduction_band_eV": 0.01, "hole_mass_mₑ": 10, "hole_masses_by_direction_mₑ": {"in the ab plane": 6.7, "along c": "over 50"}, "hole_density_of_states_mass_mₑ": 30, "effective_density_of_valence_states_at_300_K_per_cm3": 4.1e+21, "valence_top_at": "zone-boundary point k = (0.5, 0, 0.5)", "distance_to_the_next_valence_band_eV": 0.01}, "ground_state": {"method": "r²SCAN", "program": "dft", "energy_above_hull_meV_per_atom": 80, "magnetic_order": "none"}, "notes_on_the_results": {"notes": ["Electrons, whose edge lies at the zone-boundary point k = (0.5, 0, 0.5): 11.2 mₑ in the ab plane and 410 along c, with a harmonic mean of 16.5. Their density-of-states mass, with all bands and valleys, is 22.4 mₑ. At the edge's own wavevector, the next band lies 0.17 eV higher. Among the states within 0.1 eV of the edge, that vertical distance falls to about 0.01 eV.", "Holes, whose edge lies at the zone-boundary point k = (0.5, 0, 0.5): 6.73 mₑ in the ab plane and 2700 along c, with a harmonic mean of 10.1. Their density-of-states mass, with all bands and valleys, is 30.1 mₑ. At the edge's own wavevector, the next band lies 0.02 eV lower. Among the states within 0.1 eV of the edge, that vertical distance falls to about 0.01 eV.", "The gap of these bands, 2.61 eV, is well under HSE06's with spin–orbit coupling, 4.47, but HSE06 can overstate the gaps of such compounds, so either may be the nearer."], "on_the_method": {"known_error": "We have no test on bands as narrow as its electrons' and holes', whose masses depend strongly on the functional, and whose real carriers often hop as small polarons."}}, "run_times": {"this_property": ["r²SCAN single point with band energies, 2 runs (12 atoms, 49 k-points): 9 s (bands at 101 k-points) and 11 s (bands at 40 k-points) on 4 vCPUs (Intel Xeon).", "r²SCAN single point with band energies, 3 runs (12 atoms, 49 k-points): from 8 s (bands at 209 k-points) to 14 s (bands at 320 k-points) on 16 vCPUs (Intel Xeon), summing to 35 s.", "BoltzTraP2, band interpolation and Boltzmann transport (12 atoms, 5 bands, 326 irreducible k-points): 6 s on 4 vCPUs (AMD EPYC).", "Together these used 11 vCPU-minutes."]}}